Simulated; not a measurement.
{"formula": "AgPdZr2F11", "space_group": "C2/m", "property": "magnetic ground state among collinear orders", "method": {"name": "r²SCAN", "program": "dft", "known_error": "On insulators without a U in our tests, it told rightly whether a magnet has a net moment or is an antiferromagnet in 124 of 135, missed measured ordered moments by 0.4 μB on average, and gave an order to 9 of 22 that really have none."}, "notes": ["The moments are spins alone, and a site's is that within a sphere whose radius is about 0.4 of its atom's shortest bond.", "A label such as F3 counts that element's sites, in the structure's order."], "caution": "Some of these results are doubtful; see the notes after them.", "structure": {"cell": {"a": 9.469, "b": 6.992, "c": 7.842, "beta": 116.38}, "sites": [["Ag", "2a", 0, 0, 0], ["Pd", "2c", 0, 0, 0.5], ["Zr", "4i", 0.4933, 0, 0.7638], ["F", "2d", 0, 0.5, 0.5], ["F", "4g", 0, 0.3362, 0], ["F", "4i", 0.2556, 0, 0.6534], ["F", "4i", 0.2764, 0, 0.1071], ["F", "8j", 0.0168, 0.2151, 0.3079]], "relaxed_in": "r²SCAN", "starting_structure": "a measured one from the Crystallography Open Database"}, "values": {"magnetic_order": "antiferromagnetic", "kind_of_order_is_decided_in_this_method": true, "net_moment_μB_per_formula_unit": 0.0, "site_moments_μB": {"Pd": [1.47, -1.47], "F3": [0.05, -0.05], "F5": [0.06, -0.06]}, "list_of_orders": [{"order": "the ground state's order (spins opposed in half of the Pd–Pd pairs at 5.89 Å and none at 7.84 Å)", "energy_meV_per_magnetic_atom": -3.7}, {"order": "spins opposed in half of the Pd–Pd pairs at 5.89 Å and all at 7.84 Å", "energy_meV_per_magnetic_atom": -3.7}, {"order": "spins opposed in all of the Pd–Pd pairs at 5.89 Å and none at 7.84 Å", "energy_meV_per_magnetic_atom": -0.2}, {"order": "spins opposed in all of the Pd–Pd pairs at 5.89 Å and all at 7.84 Å", "energy_meV_per_magnetic_atom": -0.1}, {"order": "parallel spins", "energy_meV_per_magnetic_atom": 0}]}, "ground_state": {"method": "r²SCAN", "program": "dft", "energy_above_hull_meV_per_atom": 21}, "notes_on_the_results": {"notes": ["By their coarse meshes of k-points, the list's energies can be several meV off.", "Spins are opposed in half of the Pd–Pd pairs at 5.89 Å and in all at 6.99 Å. The spins form alternating (110) layers, 5.4 Å apart.", "This is the lowest state found from seven collinear starts. The list's distances and energies, per Pd, are from rougher runs with fewer k-points, on the structure relaxed from parallel spins. With the full k-points, and relaxed only where that promised a gain, this state lies 3.7 meV per Pd below parallel spins. The list leaves out further states, from 0.0 up.", "Without a U, the gap in r²SCAN of a compound with moments on an open d shell can be several times too narrow."]}}